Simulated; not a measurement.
{"subject": "A step of wet etching: the In–N bond of In(OH)₂(H₂O)–NH₂, attacked in water by H₂O₂, as an oxidant, with 3 further water molecules", "context": "The cluster is a free molecule that stands for one site of InN, with no lattice to hold it. A metal starts with at most four neighbours here, fewer than it has in many solids, and so may react far more easily than its film. Its levels include its uptake of water, which is taken to be fast, so they aren't like for like with a nonmetal's. It can take up only the case's own few waters, which it shares with any second metal, so it may still have too few. The etchant is met in peroxide baths. Clusters and etchants are crossed systematically, so this needn't be a workable etch, and one step's rate isn't a film's etch rate.", "cluster_smiles": "[OH][In:1]([OH])(<-[OH2])[NH2:2]", "etchant_smiles": "[OH:3][OH:4]", "numbered_atoms": "1 is the centre, 2 leaves it, and 3 or an atom like it attacks, and parts from 4. Protons on N, O, S and halogens are free to move, so the names are of the starting forms.", "total_charge": 0, "method": {"search": "A learned potential (OrbMol-v2), with a correction for the solvent that we fitted to DFT, searched at random for the complexes, intermediates and saddles, with protons passing directly or by way of the other molecules. It kept only paths on which the named etchant breaks the named bond, though a water may bind the centre too, and which leave the cluster's other bonds whole. So an attack by another of the molecules, on another bond or on a capping group may be faster. Most of that search ran on a quicker network that we taught to copy the potential, which then refined the lowest. A second search tried more of the waters on each metal, and other ways of sharing them and their protons, at the minima and saddles of the likelier paths, and a third did so again at those that then seemed to decide the barrier. DFT converged those that seemed clearly lower, and ωB97M-V chose among them. B3LYP-D4 binds each of a metal's ligands about 10 kJ/mol more weakly than ωB97M-V. That, and its liking for H₃O⁺, were then allowed for in choosing those forms, the paths and the side wells. A further search sought only a 1,2-shift, in which the oxidant's O binds one end of the bond, and the other end moves on to it as the oxidant splits. All structures are closed shells, so no path by way of radicals, or of the solid's own electrons and holes, was searched.", "structures_and_vibrations": "B3LYP-D4 in PySCF, in a C-PCM continuum of water with SMD's radii (but at least 2 Å for metals), then converged the lowest candidates, followed each saddle downhill to both its ends by relaxations in short steps, and gave the vibrations, by differences of its forces. Its basis is def2-SVP on H to F, and def2-TZVP on heavier atoms without the main groups' f functions, with diffuse functions on N, chalcogens and halogens. Every structure, vibration and energy here is from DFT or beyond. ", "energies": "Final energies are single points by PySCF, in the def2-TZVPD basis with density fitting, in SMD's continuum of water at 25 °C, with SMD18's radii for Br and I and at least 2 Å for each metal. Elements past Kr have def2's scalar-relativistic core potentials, and there is no other relativity, no spin–orbit coupling and no counterpoise correction. The second continuum is C-PCM, with 1.2 times the van der Waals radii (1.32 Å for H, and at least 2.4 Å for metals) and no surface tensions. The values in a vacuum are on the same structures. There most ions with two or more negative charges don't bind their last electrons, which only the basis holds in. CCSD(T) is a composite estimate of its basis limit in a vacuum, with ωB97M-V's solvation energy added: Hartree–Fock in quadruple zeta, MP2's correlation extrapolated from triple and quadruple zeta (both by PySCF), and Psi4's DLPNO-CCSD(T) less its local MP2 in triple zeta, with its normal cut-offs, but for a tight one on pairs and looser ones on triples. The bases are jun-cc-pV(n+d)Z for H, B to F and Al to Cl, cc-pwCVnZ for the d block, and aug-cc-pwCVnZ less its highest diffuse shell for the heavier p block, with core potentials from Cu on. The d block's outer cores and the heavier p block's d shells are correlated, and other cores are frozen. On 14 small reactions of ours, the local approximation was 0.014 eV (0.6% of their mean size) from canonical CCSD(T) on average, and at most 0.04 eV (3%), and bound every complex a little too weakly.", "charges_and_bond_orders": "Charges, Wiberg's bond orders (both in intrinsic atomic orbitals) and frontier levels are ωB97M-V's in SMD. Atoms are numbered by their lines in that point's own structure, and angles are in degrees.", "free_energies": "A free energy adds to each method's energy the zero-point and thermal terms of a rigid rotor and harmonic oscillator, with Grimme's free-rotor entropy for soft modes, at 1 mol/L. Each state is the lowest arrangement that was found for it, with no symmetry number or entropy of conformers, so values are for one bond. Changes of conformer and of hydrogen bonds, the moves of protons away from an intermediate's centre or within the reactants' and products' complexes, and a metal's uptake of water are all taken to be fast.", "barriers_and_rates": "The barrier is the largest rise in free energy along the path, from the separate reactants, their complex, or any intermediate that is reached before that rise's top. B3LYP-D4, with estimated thermal terms, judges which minima off the path are so reached. But where such a minimum seemed deep enough to raise the barrier, and its way in lay within about 30 kJ/mol of that top, ωB97M-V at 25 °C settles it for all methods. Every method's barrier is along the path that is lowest by ωB97M-V, which needn't be its own lowest. Rates are Eyring's, with no tunnelling or recrossing. The continuum is that of pure water at 25 °C at every temperature, which is a rough stand-in for a hot or concentrated bath, and its own entropy is counted in the energy. Bringing molecules together costs a gas's entropy here, so a barrier from the separate reactants probably grows too fast with temperature, by roughly 15 kJ/mol in 100 K, and these rates give no reliable activation energy."}, "known_errors": "These calculations missed their check against measurements, in every method. On 31 measured rates of molecules in water, ωB97M-V's barriers are 13 kJ/mol (17%) off on average, which is over a hundredfold in rate. It orders 49 of 53 clearly different pairs of molecules' rates rightly, but its differences are about as far off as the measured ones are large. Against 19 etch rates of Si, Ge and their compounds, each taken as one site's barrier, it's 27 kJ/mol (30%) off, and orders only 16 of 21 clear pairs rightly, so it doesn't predict selectivities. Its 22 activation energies are 30 kJ/mol (51%) too low on average. No molecule tested an oxidation, fluoride's attack on Si, or any bond of Si or Ge but Si–O, and nothing tested HfO₂, ZrO₂, a low-k film or any III–V compound but AlN. For metals, ωB97M-V's barriers are 15 kJ/mol (29%) too low on average for eight exchanges on dissolved Al and Ga. Against nine etch rates of metals' oxides they are 44 (54%) too low, and order only 8 of 14 clear pairs rightly. In our oxidations by peroxides, ωB97M-V is on average 14 kJ/mol (about 12% of the barrier) above CCSD(T) at 100 highest saddles whose O–O is over 1.7 Å, by up to 49, but on average level with it at 292 shorter ones. So a barrier with a long O–O is probably too high, and its choice between two mechanisms with unlike O–O lengths is unreliable. The products' complex is the lowest oxidised form that was found, which may lie further steps beyond the last saddle. In our own tests, three new searches in place of the one, with an earlier and less thorough way of following them up, moved 102 barriers by 4 kJ/mol (6%) on average, 13 of them by over 10, and by at most 26. Converging and vibrating the structures again in a triple-zeta basis on every atom moved 21 smaller cases' barriers by 1.2 kJ/mol (1.4%) on average, and by at most 4. The forces leave out the grid's response. Adding it, on a finer grid, moved 34 structures' free energies by 0.3 kJ/mol on average (0.4% of a typical barrier), and by at most 3.", "separate_reactants": {"about": "The zero of every level is the cluster alone at 1 mol/L, and the etchant together with its waters at 1 mol/L, each in the continuum. The cluster's form has NH₃(In) and OH(In) in place of the named form's NH₂(In) and OH₂(In), since none was found that is clearly lower by ωB97M-V. Its metal has taken up no more water there, so the other levels include any that it then binds.", "cluster": {"centre": "In2", "centre's_charge": 1.64, "centre's_neighbours": [{"atoms": "In2–N1", "group": "NH₃, which leaves", "length_ang": 2.239, "bond_order": 0.36, "charge": -0.82, "hydrogen_bonds_accepted": 0}, {"atoms": "In2–O3", "group": "OH", "length_ang": 2.061, "bond_order": 0.58, "charge": -1.01, "hydrogen_bonds_accepted": 0, "angle_from_the_leaving_atom": 106}, {"atoms": "In2–O4", "group": "OH", "length_ang": 2.062, "bond_order": 0.59, "charge": -1.01, "hydrogen_bonds_accepted": 0, "angle_from_the_leaving_atom": 98}, {"atoms": "In2–O5", "group": "OH", "length_ang": 2.063, "bond_order": 0.58, "charge": -1.01, "hydrogen_bonds_accepted": 0, "angle_from_the_leaving_atom": 107}], "highest_filled_eV": -10.508, "lowest_empty_eV": 0.161}, "etchant_with_its_waters": {"molecules": "H₂O₂ + 3 H₂O", "highest_filled_eV": -10.452}}, "mechanism": "oxidation in several steps", "lowest_path_found": [{"point": "the reactants' complex", "molecules": "InH₈NO₄ + H₂O₂ + 2 H₂O", "free_energy_at_25_C_kJ_per_mol": {"ωB97M-V": -7.4, "PBE0-D3(BJ)": -9.8, "r²SCAN-D4": -21.4, "LC-ωPBE-D3(BJ)": -3.8, "ωB97M-V in C-PCM": -24.6}, "energy_without_thermal_terms_by_ωB97M-V_kJ_per_mol": -79.3, "centre": "In2", "centre's_charge": 1.6, "centre's_neighbours": [{"atoms": "In2–N5", "group": "NH₃, which leaves", "length_ang": 2.297, "bond_order": 0.34, "charge": -0.81, "hydrogen_bonds_accepted": 0}, {"atoms": "In2–O1", "group": "OH", "length_ang": 2.09, "bond_order": 0.52, "charge": -0.95, "hydrogen_bonds_accepted": 1, "angle_from_the_leaving_atom": 95}, {"atoms": "In2–O3", "group": "OH", "length_ang": 2.089, "bond_order": 0.51, "charge": -0.95, "hydrogen_bonds_accepted": 1, "angle_from_the_leaving_atom": 95}, {"atoms": "In2–O4", "group": "OH₂", "length_ang": 2.302, "bond_order": 0.27, "charge": -0.76, "hydrogen_bonds_accepted": 0, "angle_from_the_leaving_atom": 178}, {"atoms": "In2–O9", "group": "OH", "length_ang": 2.095, "bond_order": 0.5, "charge": -0.94, "hydrogen_bonds_accepted": 1, "angle_from_the_leaving_atom": 96}]}, {"point": "saddle 1", "what": "Between the two ends of its descents, In2–O7 forms and H14 moves from O7 to O4.", "unstable_mode_per_cm": "1014i", "that_mode_mostly_changes": ["O7–H14", "O4–H14"], "free_energy_at_25_C_kJ_per_mol": {"ωB97M-V": 22.2, "PBE0-D3(BJ)": 20.2, "r²SCAN-D4": -2.2, "LC-ωPBE-D3(BJ)": 26.1, "ωB97M-V in C-PCM": 5.6}, "energy_without_thermal_terms_by_ωB97M-V_kJ_per_mol": -41.6, "centre": "In2", "centre's_charge": 1.58, "centre's_neighbours": [{"atoms": "In2–N5", "group": "NH₃, which leaves", "length_ang": 2.253, "bond_order": 0.36, "charge": -0.8, "hydrogen_bonds_accepted": 0}, {"atoms": "In2–O1", "group": "OH", "length_ang": 2.096, "bond_order": 0.51, "charge": -0.96, "hydrogen_bonds_accepted": 1, "angle_from_the_leaving_atom": 93}, {"atoms": "In2–O3", "group": "OH", "length_ang": 2.122, "bond_order": 0.46, "charge": -0.91, "hydrogen_bonds_accepted": 2, "angle_from_the_leaving_atom": 158}, {"atoms": "In2–O4", "group": "OH₂", "length_ang": 2.251, "bond_order": 0.32, "charge": -0.86, "hydrogen_bonds_accepted": 0, "angle_from_the_leaving_atom": 91}, {"atoms": "In2–O7", "group": "O(O)", "length_ang": 2.456, "bond_order": 0.21, "charge": -0.53, "hydrogen_bonds_accepted": 1, "angle_from_the_leaving_atom": 83}, {"atoms": "In2–O9", "group": "OH₂", "length_ang": 2.292, "bond_order": 0.28, "charge": -0.76, "hydrogen_bonds_accepted": 0, "angle_from_the_leaving_atom": 82}], "other_changing_bonds": [{"atoms": "O4–H14", "length_ang": 1.209, "bond_order": 0.43}, {"atoms": "O7–H14", "length_ang": 1.229, "bond_order": 0.41}]}, {"point": "intermediate 1", "what": "an intermediate with the bond whole, and a new group other than water on the metal", "molecules": "InH₁₀NO₆ + 2 H₂O", "free_energy_at_25_C_kJ_per_mol": {"ωB97M-V": -7.9, "PBE0-D3(BJ)": -2.2, "r²SCAN-D4": -24.3, "LC-ωPBE-D3(BJ)": 0.1, "ωB97M-V in C-PCM": -18.1}, "energy_without_thermal_terms_by_ωB97M-V_kJ_per_mol": -77.8, "centre": "In2", "centre's_charge": 1.54, "centre's_neighbours": [{"atoms": "In2–N5", "group": "NH₃, which leaves", "length_ang": 2.278, "bond_order": 0.34, "charge": -0.81, "hydrogen_bonds_accepted": 0}, {"atoms": "In2–O1", "group": "OH", "length_ang": 2.093, "bond_order": 0.55, "charge": -1.02, "hydrogen_bonds_accepted": 0, "angle_from_the_leaving_atom": 90}, {"atoms": "In2–O3", "group": "OH", "length_ang": 2.126, "bond_order": 0.47, "charge": -0.97, "hydrogen_bonds_accepted": 1, "angle_from_the_leaving_atom": 166}, {"atoms": "In2–O4", "group": "OH₂", "length_ang": 2.327, "bond_order": 0.25, "charge": -0.74, "hydrogen_bonds_accepted": 0, "angle_from_the_leaving_atom": 89}, {"atoms": "In2–O7", "group": "O(O)", "length_ang": 2.237, "bond_order": 0.34, "charge": -0.55, "hydrogen_bonds_accepted": 2, "angle_from_the_leaving_atom": 82}, {"atoms": "In2–O10", "group": "OH₂", "length_ang": 2.325, "bond_order": 0.25, "charge": -0.74, "hydrogen_bonds_accepted": 0, "angle_from_the_leaving_atom": 89}]}, {"point": "saddle 2", "what": "Between the two ends of its descents, In2–O6 forms, N5–O7 forms, In2–N5 breaks and O6–O7 breaks.", "unstable_mode_per_cm": "443i", "that_mode_mostly_changes": ["N5–O7", "O6–O7"], "free_energy_at_25_C_kJ_per_mol": {"ωB97M-V": 134.4, "PBE0-D3(BJ)": 131.5, "r²SCAN-D4": 78.9, "LC-ωPBE-D3(BJ)": 165.8, "ωB97M-V in C-PCM": 121.8}, "energy_without_thermal_terms_by_ωB97M-V_kJ_per_mol": 75.5, "centre": "In2", "centre's_charge": 1.58, "centre's_neighbours": [{"atoms": "In2–N5", "group": "NH₃, which leaves", "length_ang": 3.359, "bond_order": 0, "charge": -0.71, "hydrogen_bonds_accepted": 0}, {"atoms": "In2–O1", "group": "OH", "length_ang": 2.076, "bond_order": 0.56, "charge": -1.01, "hydrogen_bonds_accepted": 0, "angle_from_the_leaving_atom": 73}, {"atoms": "In2–O3", "group": "OH", "length_ang": 2.097, "bond_order": 0.51, "charge": -0.95, "hydrogen_bonds_accepted": 1, "angle_from_the_leaving_atom": 175}, {"atoms": "In2–O4", "group": "OH₂", "length_ang": 2.309, "bond_order": 0.26, "charge": -0.74, "hydrogen_bonds_accepted": 0, "angle_from_the_leaving_atom": 89}, {"atoms": "In2–O6", "group": "OH(O)", "length_ang": 2.324, "bond_order": 0.23, "charge": -0.67, "hydrogen_bonds_accepted": 0, "angle_from_the_leaving_atom": 84}, {"atoms": "In2–O7", "group": "O(O)", "length_ang": 2.152, "bond_order": 0.34, "charge": -0.51, "hydrogen_bonds_accepted": 1, "angle_from_the_leaving_atom": 37}, {"atoms": "In2–O10", "group": "OH₂", "length_ang": 2.309, "bond_order": 0.27, "charge": -0.74, "hydrogen_bonds_accepted": 0, "angle_from_the_leaving_atom": 90}], "other_changing_bonds": [{"atoms": "N5–O7", "length_ang": 2.1, "bond_order": 0.28}, {"atoms": "O6–O7", "length_ang": 1.785, "bond_order": 0.7}]}, {"point": "the products' complex", "molecules": "InH₇O₅ + H₃NO + 2 H₂O", "free_energy_at_25_C_kJ_per_mol": {"ωB97M-V": -83.4, "PBE0-D3(BJ)": -87.1, "r²SCAN-D4": -93.6, "LC-ωPBE-D3(BJ)": -82.7, "ωB97M-V in C-PCM": -103.3}, "energy_without_thermal_terms_by_ωB97M-V_kJ_per_mol": -153.3, "centre": "In2", "centre's_charge": 1.61, "centre's_neighbours": [{"atoms": "In2–N5", "group": "NH₂(O), which leaves", "length_ang": 3.939, "bond_order": 0, "charge": -0.41, "hydrogen_bonds_accepted": 1}, {"atoms": "In2–O1", "group": "OH", "length_ang": 2.083, "bond_order": 0.52, "charge": -0.95, "hydrogen_bonds_accepted": 1}, {"atoms": "In2–O3", "group": "OH", "length_ang": 2.078, "bond_order": 0.54, "charge": -0.95, "hydrogen_bonds_accepted": 1}, {"atoms": "In2–O4", "group": "OH", "length_ang": 2.081, "bond_order": 0.52, "charge": -0.94, "hydrogen_bonds_accepted": 1}, {"atoms": "In2–O6", "group": "OH₂", "length_ang": 2.28, "bond_order": 0.28, "charge": -0.76, "hydrogen_bonds_accepted": 0}, {"atoms": "In2–O7", "group": "OH₂", "length_ang": 2.299, "bond_order": 0.28, "charge": -0.76, "hydrogen_bonds_accepted": 0}]}], "barrier": {"at_25_C_kJ_per_mol": {"ωB97M-V": 142.2, "PBE0-D3(BJ)": 141.2, "r²SCAN-D4": 103.1, "LC-ωPBE-D3(BJ)": 169.6, "ωB97M-V in C-PCM": 146.5}, "range_over_the_methods_kJ_per_mol": 66.5, "that_range_as_percent_of_ωB97M-V's_barrier": 47, "by_ωB97M-V_it_runs": "from intermediate 1 to saddle 2", "its_parts_by_ωB97M-V_kJ_per_mol": {"energy_in_a_vacuum": 133.3, "the_continuum": 20.0, "zero_point_energy": -9.1, "thermal_enthalpy": 1.3, "minus_T_times_entropy": -3.2}, "the_same_rise_by_the_structures'_B3LYP-D4_kJ_per_mol": 126.8}, "rates": [{"celsius": 25, "barrier_by_ωB97M-V_kJ_per_mol": 142.2, "log10_of_the_rate_per_second_with_1_mol_per_L_of_etchant": {"ωB97M-V": -12.1, "PBE0-D3(BJ)": -11.9, "r²SCAN-D4": -5.3, "LC-ωPBE-D3(BJ)": -16.9, "ωB97M-V in C-PCM": -12.9}}, {"celsius": 80, "barrier_by_ωB97M-V_kJ_per_mol": 145.1, "log10_of_the_rate_per_second_with_1_mol_per_L_of_etchant": {"ωB97M-V": -8.6, "PBE0-D3(BJ)": -8.2, "r²SCAN-D4": -2.3, "LC-ωPBE-D3(BJ)": -13.3, "ωB97M-V in C-PCM": -8.7}}], "net_reaction": {"about": "That bond's reaction with the neutral reagent, between separate molecules in the continuum with no explicit water, each at 1 mol/L but for water, which is pure. The form of [NH2][In]([OH])([OH])<-[OH2] that is used has NH₃(In) and OH(In) in place of the named form's NH₂(In) and OH₂(In), since none was found that is clearly lower by ωB97M-V. The form of N[O][In]([OH])([OH])<-[OH2] that is used has NH₃(O) and OH(In) in place of the named form's NH₂(O) and OH₂(In), since none was found that is clearly lower by ωB97M-V. The path's own products may differ from these, as by taking up water. Against eight measured equilibria, ωB97M-V's net reactions are 28 kJ/mol (109%) too favourable for the four in which HF replaces a borate's OH, and 6 (47%) off on average for the rest.", "smiles": "OO + [NH2][In]([OH])([OH])<-[OH2] >> N[O][In]([OH])([OH])<-[OH2] + O", "free_energy_at_25_C_kJ_per_mol": {"ωB97M-V": -70.1, "PBE0-D3(BJ)": -73.2, "r²SCAN-D4": -71.7, "LC-ωPBE-D3(BJ)": -73.2, "CCSD(T)": -72.5, "ωB97M-V in C-PCM": -75.5}, "energy_without_thermal_terms_by_ωB97M-V_kJ_per_mol": -92.9}, "starts_in_the_search": 9906, "series": ["In(OH)₂(H₂O) bound to an element of group V, in which what changes is the group that leaves", "M(OH)₂(H₂O)–NH₂, in which what changes is the element M", "In(OH)₂(H₂O)–NH₂ with each etchant"], "structures_ang": {"the separate cluster": ["N 0.148 1.613 0.487", "In 0.046 -0.521 -0.181", "O 1.278 -0.662 -1.828", "O 0.830 -1.400 1.512", "O -1.914 -0.905 -0.695", "H 1.111 1.894 0.700", "H -0.203 2.255 -0.230", "H 0.738 -0.627 -2.633", "H 0.808 -2.365 1.423", "H -0.407 1.770 1.335", "H -2.436 -1.052 0.109"], "the reactants' complex": ["O -1.413 2.217 -0.205", "In 0.151 0.835 -0.098", "O 1.157 0.399 1.681", "O -1.470 -0.572 0.733", "N 1.753 2.286 -0.877", "O 0.220 -3.050 -1.003", "O -0.335 -3.004 0.330", "O -3.495 0.635 -0.665", "O 0.346 -0.542 -1.664", "O 1.728 -2.178 1.770", "H -1.190 2.951 -0.797", "H 1.961 0.934 1.760", "H -1.208 -1.508 0.543", "H -2.313 -0.382 0.254", "H 1.515 2.649 -1.804", "H 2.669 1.834 -0.954", "H 1.864 3.092 -0.256", "H 0.461 -2.779 0.903", "H -2.808 1.354 -0.551", "H -4.253 0.913 -0.129", "H 0.270 -2.066 -1.269", "H 1.150 -0.375 -2.179", "H 1.543 -1.187 1.778", "H 1.697 -2.456 2.697"], "saddle 1": ["O 1.671 -1.469 0.200", "In -0.099 -0.379 0.476", "O 0.437 1.456 1.397", "O -1.040 -1.111 2.385", "N -1.320 -1.842 -0.726", "O -2.166 1.754 1.782", "O -2.311 0.457 1.136", "O 0.952 3.091 -0.611", "O -0.017 0.727 -1.530", "O 1.991 -0.889 -2.394", "H 2.386 -1.100 0.740", "H 1.973 -1.206 -1.443", "H -1.355 -2.028 2.345", "H -1.882 -0.367 1.940", "H -2.186 -1.418 -1.070", "H -1.582 -2.666 -0.178", "H -1.172 1.860 1.764", "H -0.797 -2.171 -1.542", "H 1.901 3.204 -0.770", "H 0.883 2.576 0.243", "H 0.354 1.635 -1.370", "H 1.738 -1.657 -2.927", "H 0.966 1.310 2.195", "H 0.676 0.234 -2.043"], "intermediate 1": ["O -1.432 2.603 -0.386", "In -0.272 0.860 -0.360", "O 1.060 1.108 -1.997", "O 1.246 1.781 1.144", "N -1.471 0.075 1.411", "O 1.853 -1.220 -1.099", "O 0.793 -1.090 -0.102", "O 2.075 -0.557 2.146", "O -1.106 -2.720 -0.941", "O -1.730 -0.258 -1.784", "H -1.172 3.152 -1.140", "H 1.670 1.838 -1.815", "H 1.653 1.027 1.654", "H 0.827 2.360 1.801", "H -1.132 -0.835 1.734", "H -1.423 0.715 2.209", "H 1.750 -0.353 -1.595", "H -2.460 -0.038 1.173", "H 3.017 -0.764 2.055", "H 1.639 -0.891 1.306", "H -0.313 -2.215 -0.586", "H -0.754 -3.333 -1.603", "H -2.658 -0.015 -1.640", "H -1.660 -1.232 -1.584"], "saddle 2": ["O 1.645 0.284 -1.689", "In 0.314 0.539 -0.116", "O 0.461 2.462 0.708", "O 1.940 -0.206 1.343", "N -0.051 -2.614 -1.216", "O -1.288 -0.078 1.451", "O -0.743 -1.296 0.266", "O -2.959 -0.946 -1.155", "O 1.932 1.999 2.856", "O -1.413 1.208 -1.496", "H 1.184 0.457 -2.523", "H 0.882 3.057 0.069", "H 1.670 -1.007 1.820", "H 2.060 0.505 2.033", "H 0.939 -2.789 -1.049", "H -0.181 -2.228 -2.151", "H -0.866 -0.444 2.245", "H -0.578 -3.482 -1.121", "H -2.162 -1.224 -0.616", "H -2.980 -1.545 -1.917", "H 2.757 2.508 2.840", "H 1.396 2.326 2.070", "H -2.114 0.495 -1.479", "H -1.843 2.017 -1.174"], "the products' complex": ["O 0.822 -1.661 0.208", "In -0.380 0.039 0.275", "O -1.962 0.192 1.613", "O 0.059 1.622 -1.002", "N -0.502 -0.225 -3.653", "O -1.733 -0.795 -1.360", "O 0.987 0.901 1.909", "O 2.936 -0.982 1.646", "O -0.762 0.493 3.955", "O 0.412 0.854 -3.489", "H 0.848 -2.022 -0.691", "H 1.791 0.319 1.954", "H 0.048 -1.024 -3.987", "H 0.805 2.134 -0.656", "H -1.125 0.033 -4.426", "H -2.606 -0.371 -1.363", "H -1.309 -0.585 -2.275", "H 0.513 0.806 2.776", "H 3.677 -0.693 1.092", "H -2.619 -0.500 1.446", "H -1.091 1.293 4.392", "H -1.356 0.357 3.161", "H 0.298 1.153 -2.533", "H 2.249 -1.339 1.009"]}, "run_times": ["search by a learned potential (OrbMol-v2) plus a model of solvation, 2 runs (24 atoms): 317 to 815 s each on 32 vCPUs (AMD EPYC).", "convergence of saddles, with the descents to their ends, by B3LYP-D4 in C-PCM water, in PySCF, 3 runs (24 atoms): 424 to 639 s each on 8 vCPUs (AMD EPYC, Intel Xeon).", "relaxation of the lowest candidates by B3LYP-D4 in C-PCM water, in PySCF, 4 runs (24 atoms): 283 to 441 s each on 8 vCPUs (AMD EPYC, Intel Xeon).", "vibrations by B3LYP-D4 in C-PCM water, in PySCF, 6 runs (24 atoms): 596 to 780 s each on 16 vCPUs (AMD EPYC).", "def2-TZVPD single points in PySCF, in four functionals in SMD water, and in ωB97M-V also in C-PCM and a vacuum, 13 runs (3 to 24 atoms): 18 to 921 s each on 4 vCPUs (AMD EPYC, Intel Xeon).", "search by a learned potential (OrbMol-v2) plus a model of solvation, 10 runs (11 to 24 atoms): 42 to 1,130 s each on 16 vCPUs (AMD EPYC, Intel Xeon).", "relaxation of the lowest candidates by B3LYP-D4 in C-PCM water, in PySCF, 6 runs (3 to 13 atoms): 17 to 199 s each on 4 vCPUs (AMD EPYC).", "vibrations by B3LYP-D4 in C-PCM water, in PySCF, 6 runs (3 to 13 atoms): 7 to 271 s each on 4 vCPUs (AMD EPYC, Intel Xeon).", "search by a learned potential (OrbMol-v2) plus a model of solvation, 2 runs (3 to 4 atoms): 10 to 60 s each on 4 vCPUs (AMD EPYC)."]}